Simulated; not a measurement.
{"formula": "Ba2Ag3Zn4In", "space_group": "P-4m2", "property": "orbital make-up of the electronic states", "method": {"name": "r²SCAN, with Löwdin's projections of the states", "program": "our DFT code", "known_error": "In our tests on 61 crystals, our DFT code and VASP agreed within 0.05 eV on a centre and 1 point on a share nine times in ten, but another choice of orbitals often changes a share by 10 to 60% of itself, and typically moves a centre by 0.1 eV, or by 0.3 for an early metal's d and 0.7 for a metal's p."}, "notes": ["Our DFT code projects the states on free atoms' orbitals, made orthogonal by Löwdin's method, and our own script averages over energy, so counts and shares are approximate.", "A shell's centre is the mean energy of the middle 80% of its filled states, over all its element's atoms, and its marks are the means around their 10% and 90% points. Its count includes its share of the bonds, so a formally empty shell has one too.", "In our tests against measurement (in arXiv:1505.05245 and arXiv:2007.11150), r²SCAN put the d states of Zn and Cd 1.6 to 3.2 eV too high.", "Energies are from the Fermi level, and states are counted down to −12 eV, or −17 for Ba 5p, Zn 3d, In 5s and In 5p. A shell may have gaps between its marks, so its centre is a mean and needn't be a level. Weight in a distant band can pull a mark far out, and the centre too.", "Densities of states are of both spins, and are converged to about 5%, except beside narrow peaks and in dips. Those at the Fermi level are averaged over about 0.1 eV, so beside a steep edge they take in its tail.", "The empty d shell of Ba is projected on for the shares, and not for the counts.", "The d shell of Ba is wide enough to take in part of the neighbours' states, so its weight at the Fermi level can be too high.", "These states are calculated without spin–orbit coupling, which would split Ba 5p and In 5p."], "caution": "Some of these results are doubtful; see the notes after them.", "values": {"filled_shells": {"Ba 5p": {"electrons_per_atom": 6.0, "centre_eV": -13.87, "lower_mark_eV": -14.0, "upper_mark_eV": -13.7}, "Ag 4d": {"electrons_per_atom": 9.9, "centre_eV": -5.1, "lower_mark_eV": -5.9, "upper_mark_eV": -4.5}, "Zn 3d": {"electrons_per_atom": 10.0, "centre_eV": -7.49, "lower_mark_eV": -7.7, "upper_mark_eV": -7.2}, "In 5s": {"electrons_per_atom": 1.6, "centre_eV": -5.37, "lower_mark_eV": -7.8, "upper_mark_eV": -2.0}, "In 5p": {"electrons_per_atom": 3.2, "centre_eV": -2.2, "lower_mark_eV": -6.1, "upper_mark_eV": -0.3}}, "states_at_the_fermi_level_per_eV_per_atom": 0.56, "mean_states_per_eV_per_atom_in_ranges_from_the_fermi_level": {"−1.5 to 0 eV": 0.38, "−0.3 to 0 eV": 0.41, "0 to 0.3 eV": 0.65, "0 to 1.5 eV": 0.5}, "shares_at_the_fermi_level_percent": {"Ba 5d": 35, "In 5p": 15, "Ag 4d": 2, "In 5s": 1, "the rest": 47}, "states_at_the_fermi_level_per_eV_per_atom_of_its_element": {"Ba 5d": 0.97, "Ag 4d": 0.041, "Zn 3d": 0.006, "In 5s": 0.038, "In 5p": 0.82}}, "structure": {"cell": {"a": 4.667, "c": 10.936}, "sites": [["Ba", "2g", 0, 0.5, 0.255], ["Ag", "1a", 0, 0, 0], ["Ag", "2g", 0, 0.5, 0.6196], ["Zn", "1c", 0.5, 0.5, 0.5], ["Zn", "1d", 0, 0, 0.5], ["Zn", "2g", 0, 0.5, 0.8671], ["In", "1b", 0.5, 0.5, 0]], "relaxed_in": "r²SCAN", "starting_structure": "a calculated one from the Alexandria database"}, "ground_state": {"method": "r²SCAN", "program": "our DFT code", "energy_above_hull_meV_per_atom": 67, "magnetic_order": "none"}, "notes_on_the_results": {"notes": ["Within 1.5 eV of the Fermi level the density of states, per eV and atom and averaged over about 0.1 eV, is highest (0.66) at +0.10 eV. Within 1.5 eV of the Fermi level it is lowest (0.24) at the lower end of that range.", "The rest of the states lies in shells that aren't named, such as most elements' outer s, or in no orbital, as between the atoms. At the Fermi level it is so large that the named shells are a poor description. Most metals' empty p shells aren't projected on, so their neighbours' counts and shares take in part of that weight."]}, "run_times": {"this_property": ["Our DFT code, r²SCAN single point with density of states, 2 runs (10 atoms, 256 k-points, 1,176-point k-mesh for the density of states): 36 to 46 s each on 16 vCPUs (AMD EPYC).", "Of these, the runs added for the analysis of the shells (methods run: r²SCAN) used 9.6 vCPU-minutes.", "Of these, the runs added for the analysis of the Fermi level (methods run: r²SCAN) used 12 vCPU-minutes.", "A calculation may also rest on runs that weren't added for it."]}}